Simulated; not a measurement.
{"formula": "CuSbOTe", "space_group": "Pbcm", "property": "Bader charges", "method": {"name": "r²SCAN, with Bader's analysis of the density", "program": "our DFT code", "known_error": "In our tests on over 100 crystals, our DFT code's and VASP's mean charges of an element differed by 0.01 e in the median, and by about 0.3 e at most, in perchlorates, where our DFT code's match a calculation with all the electrons."}, "notes": ["Sites are numbered by element in the order of the structure's list, and are given only where an element's atoms differ by 0.05 e or more.", "A Bader charge is not an oxidation state: in a salt it's usually smaller, and in an alloy it also counts how the atoms share the space.", "Our own script averages the atoms' charges, and gives any maximum of the density on a bond between two like atoms of a non-metal or metalloid to those atoms.", "Electrons between the atoms, as in an electride, count as an atom's unless the density has a maximum there.", "The values leave out spin–orbit coupling.", "The remaining notes are on the crystal's structure and ground state.", "r²SCAN puts Cu's and Ag's filled d levels too high, so such a compound's gap is typically 0.6 to 1.1 eV too narrow, and can close."], "structure": {"cell": {"a": 9.991, "b": 5.767, "c": 11.07}, "sites": [["Cu", "8e", 0.0081, 0.022, 0.1174], ["Sb", "4c", 0.4035, 0.25, 0], ["Sb", "4d", 0.3434, 0.8298, 0.25], ["O", "8e", 0.4751, 0.547, 0.6128], ["Te", "4c", 0.8271, 0.25, 0], ["Te", "4d", 0.178, 0.2466, 0.25]], "relaxed_in": "r²SCAN", "starting_structure": "a calculated one from the Open Quantum Materials Database"}, "values": {"mean_charges_e": {"Cu": 0.22, "Sb": 1.57, "O": -1.28, "Te": -0.52}, "charges_of_unlike_sites_e": {"Sb1": 1.83, "Sb2": 1.32, "Te1": -0.56, "Te2": -0.47}, "mean_basin_volumes_Å3": {"Cu": 14.5, "Sb": 20.5, "O": 13.7, "Te": 31.1}}, "ground_state": {"method": "r²SCAN", "program": "our DFT code", "energy_above_hull_meV_per_atom": 112, "magnetic_order": "none"}, "run_times": {"this_property": ["Our DFT code, r²SCAN single point with Bader charges (32 atoms, 160 k-points): 31 s on 16 vCPUs (AMD EPYC)."]}}